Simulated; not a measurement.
{"material": "amorphous Sb₆Se₉₄", "family": "selector and phase-change alloys", "design": {"base": "Se", "second": "Sb", "second_percent": 6, "third": null, "third_percent": 0, "fourth": null, "fourth_percent": 0}, "nominal_atomic_percent": {"Sb": 6.0, "Se": 94.0}, "method": "A learned potential (a NEP) cooled 6 melts of about 100 atoms (starting temperature 1200 K) at 0.7 K/ps, under 0.3 GPa, and another, PET-MAD, annealed them. r²SCAN+rVV10 then relaxed each glass's atoms and volume at 0 K. The melts were cooled under a load, which was chosen to bring six trial glasses near their measured densities. So fast a quench leaves more disorder than a real glass has, and the composition may really crystallise or unmix. VASP then calculated the cells in r²SCAN+rVV10 at one k-point, without spin. A cell counts as relaxed if no force is over 0.15 eV/Å. A learned potential proposes how the ions follow a strain or a field, and directions in which it slides are pinned. That can leave one cell's modulus a fifth too high. The moduli are Voigt's averages, an upper bound. Neighbours are counted within 0.4 Å of the sum of their covalent radii but not across four-membered rings, and their means are over the atoms. The mean bond length averages each kind of bond's median. The formation energy is from the elements' crystals and molecules, whose runs had their own cutoff and k-meshes, with no correction. The electrons' responses are plain r²SCAN's. The spectrum is of independent electrons on a finer mesh, with the empty bands raised by HSE06's shift. Tauc's line is fitted where α is 100,000 to 400,000 per cm. The index is at 1550 nm, from that spectrum alone. The index leaves out the defects' absorption, below the Tauc gap or under 0.25 eV in r²SCAN. A nearly gapless cell's index can be a fifth from the others'.", "check_against_measurements": {"summary": "Against measurements on chalcogenide films and glasses, this method's mean error, and its root-mean-square error in a change, were: density 3% low and 4% (32 cases, and 1 with no value); Young's modulus 14% low and 20% (32 cases); index 7% high and 11% (18 cases); dielectric constant κ 4% high and 24% (8 cases, and 2 with no value); Tauc gap 22% low and 29% (27 cases). Over amorphous materials of all sorts, they were 1% high and 2% for 50 bond lengths, and 1% high and 13% for 53 coordination numbers. Between like materials the Tauc gap did no better than predicting no change. There were too few cases to judge dielectric constant κ. No formation energy or thermal conductivity was compared.", "properties": {"density": {"bar": "met", "least_change_taken_as_resolved": "10%"}, "Young's modulus": {"bar": "missed, with an error in a change of 20%, against a bar of 13% and 44% for predicting no change", "least_change_taken_as_resolved": "22%"}, "refractive index": {"bar": "missed, with an error in a change of 11%, against a bar of 3.5% and 22% for predicting no change", "least_change_taken_as_resolved": "13%"}, "mean bond length": {"bar": "missed, with an error in a change of 2.7% among films, against a bar of 2% and 22% for predicting no change", "least_change_taken_as_resolved": "4%"}, "mean coordination number": {"bar": "missed, with an error in a change of 13% (15% among films), against a bar of 10% and 69% for predicting no change", "least_change_taken_as_resolved": "17%"}}, "failed": {"Tauc gap, between like materials": "an error in a change of 29%, against a bar of 9% and 24% for predicting no change"}}, "remarks": ["Tauc's line is fitted to the cells' mean r²SCAN spectrum of independent electrons, raised by that much, where α is 100,000 to 400,000 cm⁻¹."], "density_g_per_cm3": {"mean": 4.38, "standard_error": 0.021, "cells": 6}, "youngs_modulus_gpa": {"mean": 13.672, "standard_error": 0.359, "cells": 6}, "refractive_index": {"mean": 2.81, "standard_error": 0.016, "cells": 4}, "static_dielectric_constant": {"mean": 11.151, "standard_error": 0.569, "cells": 3}, "tauc_gap_ev": {"mean": 1.352, "standard_error": 0.021, "cells": 4}, "mean_coordination": {"mean": 2.08, "standard_error": 0.005, "cells": 6}, "mean_bond_length_angstrom": {"mean": 2.411, "standard_error": 0.001, "cells": 6}, "formation_energy_ev_per_atom": {"mean": 0.062, "standard_error": 0.002, "cells": 6}, "reuss_lower_bound_on_youngs_modulus_gpa": 12.911, "neighbours": {"Sb": {"Se": {"number": 3.333, "median_distance_angstrom": 2.637}}, "Se": {"Sb": {"number": 0.213, "median_distance_angstrom": 2.637}, "Se": {"number": 1.787, "median_distance_angstrom": 2.358}}}, "spectrum": {"note": "Near and below the gap it includes the defect states that so fast a quench leaves.", "photon_energy_ev": [0.4, 0.9, 1.4, 1.9, 2.4, 2.9, 3.4, 3.9, 4.4], "epsilon_2": [0.0, 1.732, 1.201, 2.049, 5.39, 7.539, 8.411, 8.718, 8.408]}, "notes_on_the_results": {"remarks": ["Cell 4 gave no ions' response. The learned potential, which proposes the ions' moves, kept sliding into other minima.", "HSE06's highest filled and lowest empty levels at Γ, which may be a defect's, lie 0.60, 0.85, 0.69, 0.56 eV apart in the cells. It puts the six levels on each side of the gap 0.51 eV further apart, on average, than r²SCAN does.", "The cells' own indices are 2.791, 2.777, 2.848, 2.822, and those cells' mean density is 4.369 g/cm³."]}, "run_times": ["melt and quench on a learned NEP in LAMMPS, and an anneal on PET-MAD-S 1.6, 6 runs (100 atoms): 700 to 732 s each on 4 vCPUs (Intel Xeon).", "r²SCAN+rVV10 relaxation in VASP, 6 runs (100 atoms): 692 to 1,727 s each on 16 vCPUs (AMD EPYC, Intel Xeon).", "r²SCAN response to a field in VASP, 4 runs (100 atoms): 1,828 to 3,746 s each on 16 vCPUs (AMD EPYC, Intel Xeon).", "r²SCAN+rVV10 force constants in VASP, 3 runs (100 atoms): 477 to 1,543 s each on 16 vCPUs (AMD EPYC, Intel Xeon).", "r²SCAN+rVV10 elastic constants in VASP, 6 runs (100 atoms): 804 to 1,468 s each on 16 vCPUs (AMD EPYC, Intel Xeon).", "HSE06 levels in VASP, 4 runs (100 atoms): 191 to 447 s each on 16 vCPUs (AMD EPYC, Intel Xeon).", "r²SCAN optical spectrum in VASP, 4 runs (100 atoms): 431 to 1,025 s each on 16 vCPUs (AMD EPYC, Intel Xeon).", "r²SCAN+rVV10 force constants in VASP, with no result: 467 s on 16 vCPUs (AMD EPYC)."]}